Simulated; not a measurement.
{"property": "how strain changes a hop's barrier", "host": "cuprite Cu2O", "formula": "Cu2O", "defect": "an interstitial S", "symbol": "S_i", "method": "Plane-wave PAW DFT, in a supercell of 120 sites with one k-point away from Γ, Gaussian smearing of 0.01 eV and no symmetry, at 0 K and without vibrations, dispersion or spin–orbit coupling. The starts are the lowest form and the highest saddle of the lowest path for long-range travel that a search with elastic bands had found in r²SCAN, without strain and with an older build. r²SCAN relaxed the atoms to 0.005 eV/Å without strain, and to 0.01 at each strain of the series. The saddle, to twice those forces, came from a minimum-mode search that tested its curvature and order once but not its ends, and was mostly followed by relaxations across that mode and our own Newton steps along it. HSE06, PBEsol and DD-r²SCAN each moved the atoms again, without strain. Each method has its own lattice and elastic constants, and its cutoff's middle is 570 eV in r²SCAN, 510 eV in HSE06, 510 eV in PBEsol and 570 eV in DD-r²SCAN. DD-r²SCAN is a dielectric-dependent global hybrid on r²SCAN, whose 12.1% of exact exchange is the inverse of r²SCAN's optical permittivity. Each relaxed cell was searched for lower electronic states, with an open shell's net spin held. A strained one starts from the unstrained structure and magnetic order, so another form may come lower under strain. Dipoles come from the stress less the perfect supercell's, averaged over the defect's own symmetry.", "known_error": "This kind missed its check against measurements. The main methods missed five measured migration volumes, all small, by 93% of their mean size on average. Only one was in a host with a gap, germanium, where r²SCAN has the right sign but over twice the size. No saddle's anisotropy was checked. A migration volume can depend on the supercell's size, mostly in oxides and Ge. In r²SCAN a larger supercell changed 13 of 77 migration volumes by over 10% and 0.5 Å³, with a median of 19% among those. Ten of them were among the 32 in oxides, and two among the five in Ge.", "definitions": "Strain and stress are positive in tension. The conventional cell's a lies along x and its b in the plane of x and y, and tensors are listed as xx, yy, zz, yz, xz and xy. The elastic dipole is minus the formation energy's slope in the strain, with the atoms' chemical potentials fixed. The relaxation volume is that energy's slope in the pressure, where 1 Å³ is 6.24 meV/GPa. It's the crystal's change of volume at a fixed number of sites. An atom's listed neighbours are only its nearest, and may leave out bonds that are over about a tenth longer. The barrier is the saddle's energy over the lowest form's, which needn't lie beside it, and leaves out the defect's formation. The migration dipole is the saddle's less the mean over the lowest form's orientations, and a positive migration volume means that pressure raises the barrier. Under biaxial strain the crystal is a film on the named plane with a free face, and under uniaxial stress a bar along the named direction with free sides, both by linear elasticity. Slopes are for the printed orientation under each equivalent plane or direction. The series takes at each sign the one that lowers the energy most, as if the defect could turn, and does so for the form and the saddle separately, so it gives the easiest copy of this hop, which needn't be enough for long-range travel. The barrier's slopes hold only while a strain splits the lowest form's orientations by less than kT.", "notes": ["In its lowest form the added S has taken a site of O, and the atom between the sites is the O that it ousted.", "The search for this path had a higher r²SCAN barrier in a larger supercell, so the barrier here, and any rate from it, probably depends on the cell's size.", "Another path's top lay within 0.15 eV of this saddle, and could come lower under strain.", "This charge needn't be the stable one at a given Fermi level.", "All the methods share a supercell and k-point that needn't have the host's symmetry. Where an unpaired electron has nearly equal orbitals to choose from, that can pick one or turn the dipole.", "HSE06 has no value for the saddle, since an atom moved 1.37 Å from r²SCAN's structure.", "DD-r²SCAN has no value for the saddle, since an atom moved 0.67 Å from r²SCAN's structure.", "The test that the saddle is of first order didn't settle.", "In r²SCAN even the far atoms around the saddle moved by a mean 0.14 Å, so its dipole probably depends on the supercell.", "The series has no value for the saddle at a volume change of -1.5%, a biaxial strain of +1%, a biaxial strain of +2%, a uniaxial strain of -1% and a uniaxial strain of +1%, since its run didn't finish.", "The series has no value for the saddle at a volume change of +1.5%, since the whole supercell distorted, so the strained host may not be stable around it."], "host_crystal": {"space_group": "Pn-3m", "a_b_c_Å": {"r²SCAN": [4.247, 4.247, 4.247], "HSE06": [4.282, 4.282, 4.282], "PBEsol": [4.224, 4.224, 4.224], "DD-r²SCAN": [4.249, 4.249, 4.249]}, "volume_per_atom_Å3": {"r²SCAN": 12.77, "HSE06": 13.08, "PBEsol": 12.56, "DD-r²SCAN": 12.78}, "bulk_modulus_GPa": {"r²SCAN": 128, "HSE06": 114, "PBEsol": 132, "DD-r²SCAN": 126}, "elastic_constants_in_r²SCAN_GPa": {"C11": 140, "C12": 122, "C44": 6}, "band_gap_eV": {"r²SCAN": 0.79, "HSE06": 1.97, "PBEsol": 0.56, "DD-r²SCAN": 1.83}, "gap_under_pressure_meV_per_GPa": {"r²SCAN": 18.2, "HSE06": 23.9, "PBEsol": 18.3, "DD-r²SCAN": 20.7}}, "lowest_form": {"charge": 0, "net_spin_μB": 2, "structure_in_r²SCAN": {"point_group_within_0.04_Å": "1", "in_words": "One S has 4 Cu at 2.09 to 2.12 Å, and lies 0.15 Å from a site of O, which in the perfect crystal has 4 neighbours at a mean 1.84 Å. One O lies between the sites, with 4 Cu at 1.94 to 2.08 Å. The host's other largest moves are O by 0.50 Å, O by 0.43 Å, Cu by 0.38 Å and Cu by 0.34 Å. The largest moments, in μB, are 0.36 on O, 0.36 on Cu, 0.34 on Cu and 0.34 on Cu.", "nearest_atoms_Å": ["O 1.17 0.11 1.18", "S -1.17 -0.12 -1.18", "Cu -0.12 1.33 1.97", "Cu 2.10 -1.31 2.10", "Cu 1.95 1.36 -0.10", "Cu 0.08 -1.28 0.08", "Cu -2.42 -1.22 -2.43", "Cu -2.36 1.14 0.01", "Cu -0.04 1.20 -2.36", "O 0.83 2.57 0.86", "O 1.08 -2.54 1.11", "Cu -0.23 3.50 -0.26"]}, "Bader_charges_and_volumes_in_r²SCAN": "S -0.73 e and 18.5 Å³; O -1.07 e and 11.3 Å³; the perfect host's Cu +0.57 e and 13.9 Å³; the perfect host's O -1.15 e and 10.5 Å³", "elastic_dipole_eV": {"r²SCAN": [14.1, 16.2, 14.3, -0.1, 0.8, -0.2], "HSE06": [14.3, 16.6, 14.5, -0.5, 1.2, -0.4], "PBEsol": [13.5, 15.6, 13.6, 0.1, 0.6, -0.1], "DD-r²SCAN": [14.7, 16.8, 14.9, -0.3, 1.0, -0.3]}, "relaxation_volume_Å3": {"r²SCAN": 18.7, "HSE06": 21.3, "PBEsol": 17.3, "DD-r²SCAN": 19.6}}, "saddle": {"charge": 0, "net_spin_μB": 2, "structure_in_r²SCAN": {"point_group_within_0.04_Å": "1", "in_words": "One S lies between the sites, with 4 Cu at 2.21 to 2.30 Å. One Cu has 2 O at 1.96 Å, 1 S at 2.21 Å, 2 Cu at 2.54 to 2.62 Å and 1 Cu at 2.82 Å, and lies 0.69 Å from a site of Cu, which in the perfect crystal has 2 neighbours at a mean 1.84 Å. The host's other largest moves are O by 0.64 Å, Cu by 0.64 Å, O by 0.58 Å and Cu by 0.53 Å. The largest moments, in μB, are 0.32 on S, 0.26 on Cu, 0.25 on Cu and 0.23 on Cu.", "nearest_atoms_Å": ["Cu 0.24 -0.71 -0.81", "S -0.24 0.71 0.81", "O 1.38 -1.65 0.49", "O -0.94 0.45 -1.86", "Cu 0.26 2.10 2.44", "Cu -1.84 1.61 -0.57", "Cu -1.82 -0.21 2.19", "Cu 0.17 -2.57 -2.53", "Cu 2.25 -0.33 -2.45", "O -0.92 0.94 3.49", "Cu -1.87 -2.48 -0.21", "Cu -2.05 -0.65 -2.75"]}, "Bader_charges_and_volumes_in_r²SCAN": "S -0.75 e and 19.1 Å³; Cu +0.68 e and 11.6 Å³", "elastic_dipole_eV": {"r²SCAN": [3.2, 5.0, 7.1, 2.6, 0.1, 0.0], "PBEsol": [2.8, 3.9, 6.5, 2.0, 0.3, 0.1]}, "relaxation_volume_Å3": {"r²SCAN": 6.4, "PBEsol": 5.3}}, "hop": {"largest_moves_between_its_ends": "S by (-2.1, 0.0, 0.0) Å", "barrier_eV": {"r²SCAN": 0.84, "PBEsol": 0.58}, "migration_dipole_eV": {"r²SCAN": [-11.7, -9.9, -7.8, 2.6, 0.1, 0.0], "PBEsol": [-11.4, -10.3, -7.7, 2.0, 0.3, 0.1]}, "migration_volume_Å3": {"r²SCAN": -12.3, "PBEsol": -12.0}, "slopes_of_the_barrier": {"meV_per_%_of_biaxial_strain": {"(0 0 1)": {"r²SCAN": 80, "PBEsol": 83}, "(0 1 0)": {"r²SCAN": 22, "PBEsol": 10}, "(1 0 0)": {"r²SCAN": -28, "PBEsol": -20}}, "meV_per_%_of_strain_under_uniaxial_stress": {"[1 1 0]": {"r²SCAN": 16, "PBEsol": 11}, "[1 0 1]": {"r²SCAN": 3, "PBEsol": -3}, "[1 0 -1]": {"r²SCAN": 6, "PBEsol": 6}, "[1 -1 0]": {"r²SCAN": 17, "PBEsol": 13}, "[0 1 1]": {"r²SCAN": -47, "PBEsol": -38}, "[0 1 -1]": {"r²SCAN": 35, "PBEsol": 32}}}, "classical_rates_with_an_assumed_prefactor_of_1e13_per_s": {"at_400_°C": {"log10_of_hops_per_s": {"r²SCAN": 6.7, "PBEsol": 8.6}, "factor_at_1_GPa_of_pressure": {"r²SCAN": 3.8, "PBEsol": 3.6}, "range_of_the_methods_in_decades": 1.9}}}, "agreement_of_the_methods": "Each of the defect's volumes and slopes has 2 to 4 methods. Of the 10 that aren't close to zero, they agree on every sign, and their range is a median 19% of the largest size.", "series_in_r²SCAN": {"hydrostatic_pressure": {"volume_change_%": [-1.5, 0.0, 1.5], "pressure_GPa": [1.99, 0.0, -1.85], "lowest_form": {"change_in_formation_energy_meV": [220, 0, -224], "mean_distance_from_S_to_its_4_nearest_Cu_Å": [2.092, 2.102, 2.112]}, "saddle": {"change_in_formation_energy_meV": [null, 0, null], "mean_distance_from_S_to_its_4_nearest_Cu_Å": [null, 2.25, null]}, "barrier_eV": [null, 0.839, null]}, "biaxial_strain_on_(0 0 1)_unless_another_is_named": {"strain_%": [-2.0, -1.0, 0.0, 1.0, 2.0], "stress_GPa": [-0.95, -0.48, 0.0, 0.48, 0.97], "volume_change_per_unit_strain": 0.25, "lowest_form": {"plane": ["(0 1 0)", "(0 1 0)", null, "(1 0 0)", "(1 0 0)"], "change_in_formation_energy_meV": [1, 0, 0, -61, -126], "mean_distance_from_S_to_its_4_nearest_Cu_Å": [2.098, 2.1, 2.102, 2.104, 2.106]}, "saddle": {"change_in_formation_energy_meV": [-84, -43, 0, null, null], "mean_distance_from_S_to_its_4_nearest_Cu_Å": [2.255, 2.252, 2.25, null, null]}, "barrier_eV": [0.753, 0.796, 0.839, null, null]}, "uniaxial_stress_along_[1 1 0]_unless_another_is_named": {"strain_%": [-1.0, 0.0, 1.0], "stress_GPa": [-0.2, 0.0, 0.2], "volume_change_per_unit_strain": 0.05, "lowest_form": {"direction": ["[1 0 -1]", null, "[1 -1 0]"], "change_in_formation_energy_meV": [-11, 0, -15], "mean_distance_from_S_to_its_4_nearest_Cu_Å": [2.101, 2.102, 2.102]}, "saddle": {"change_in_formation_energy_meV": [null, 0, null], "mean_distance_from_S_to_its_4_nearest_Cu_Å": [null, 2.25, null]}, "barrier_eV": [null, 0.839, null]}}, "run_times": ["r²SCAN relaxation and search for lower states of the perfect supercell, in the DFT code (120 atoms): 319 s on 8 vCPUs (AMD EPYC).", "r²SCAN relaxation and search for lower states, in the DFT code (121 atoms): 988 s on 8 vCPUs (Intel Xeon).", "r²SCAN relaxations and searches for lower states under strain of the perfect supercell, in the DFT code, 8 runs (120 atoms): 534 to 1,272 s each on 8 vCPUs (AMD EPYC, Intel Xeon).", "r²SCAN relaxations and searches for lower states under strain, in the DFT code (121 atoms): 3,731 s on 8 vCPUs (AMD EPYC 9755).", "r²SCAN saddle search and search for lower states, in the DFT code (121 atoms): 2,863 s on 8 vCPUs (Intel Xeon).", "r²SCAN saddle searches and searches for lower states under strain, in the DFT code (121 atoms): 15,026 s on 8 vCPUs (AMD EPYC).", "HSE06 relaxation and search for lower states of the perfect supercell, in the DFT code (120 atoms): 37 s on one H200.", "HSE06 relaxation and search for lower states, in the DFT code (121 atoms): 59 s on one H100.", "HSE06 saddle search and search for lower states, in the DFT code, 2 runs (121 atoms): 597 to 617 s each on one H100.", "PBEsol relaxation and search for lower states of the perfect supercell, in the DFT code (120 atoms): 108 s on 8 vCPUs (AMD EPYC).", "PBEsol relaxation and search for lower states, in the DFT code (121 atoms): 500 s on 8 vCPUs (AMD EPYC 9755).", "PBEsol saddle search and search for lower states, in the DFT code (121 atoms): 940 s on 8 vCPUs (AMD EPYC 9755).", "DD-r²SCAN relaxation and search for lower states of the perfect supercell, in the DFT code (120 atoms): 50 s on one H100.", "DD-r²SCAN relaxation and search for lower states, in the DFT code (121 atoms): 73 s on one H100.", "DD-r²SCAN saddle search and search for lower states, in the DFT code (121 atoms): 506 s on one H100."]}